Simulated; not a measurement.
{"formula": "CaHfAu2", "space_group": "P4/mmm", "property": "Bader charges", "method": {"name": "r²SCAN, with Bader's analysis of the density", "program": "our DFT code", "known_error": "In our tests on over 100 crystals, our DFT code's and VASP's mean charges of an element differed by 0.01 e in the median, and by about 0.3 e at most, in perchlorates, where our DFT code's match a calculation with all the electrons."}, "notes": ["A Bader charge is not an oxidation state: in a salt it's usually smaller, and in an alloy it also counts how the atoms share the space.", "Our own script averages the atoms' charges, and gives any maximum of the density on a bond between two like atoms of a non-metal or metalloid to those atoms.", "Electrons between the atoms, as in an electride, count as an atom's unless the density has a maximum there.", "The values leave out spin–orbit coupling."], "structure": {"cell": {"a": 3.462, "c": 7.212}, "sites": [["Ca", "1a", 0, 0, 0], ["Hf", "1b", 0, 0, 0.5], ["Au", "2h", 0.5, 0.5, 0.2924]], "relaxed_in": "r²SCAN", "starting_structure": "a calculated one from the Alexandria database"}, "values": {"mean_charges_e": {"Ca": 1.39, "Hf": 1.83, "Au": -1.61}, "mean_basin_volumes_Å3": {"Ca": 14.2, "Hf": 13.7, "Au": 29.3}}, "ground_state": {"method": "r²SCAN", "program": "our DFT code", "energy_above_hull_meV_per_atom": 89, "magnetic_order": "none"}, "run_times": {"this_property": ["Our DFT code, r²SCAN single point with Bader charges (4 atoms, 2,352 k-points): 30 s on 4 vCPUs (Intel Xeon)."]}}